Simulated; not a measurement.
{"step": "HCHO* → CH2* + O*", "face": "Cu(111)", "about": "Part of a network of reactions for the thermal atomic layer deposition of Cu on itself. The slab was cut from the crystal at rev-vdW-DF2's lattice (a = 3.608 Å), and is 6.2 Å thick, with its lowest 50% of atoms held. In rev-vdW-DF2's tests of this slab with Cl, CO and an adatom, a finer k-mesh than the energies' moved an energy of adsorption by up to 0.02 eV (1.4%), a wider cell (where the site was the same) by 0.03 eV (2.2%), and more held layers by 0.04 eV (3.0%), where the percentages are of those energies' mean size.", "method": "Plane-wave PAW DFT in our DFT code. rev-vdW-DF2 made the structures and vibrations, from starts that learned potentials proposed, and r²SCAN+rVV10, optB88-vdW and RPBE are single points on those structures. optB88-vdW is close kin to rev-vdW-DF2, so their agreement shows little, and RPBE has no dispersion, so it binds large fragments too weakly. A star marks what is adsorbed. Each fragment is alone in its cell on a clean face, where a film that grows is crowded and rough. Energies are electronic, with no zero-point energy unless they say so. The slab is Cu64, with its lowest 32 atoms held, in a cell of 0.90 nm² by 22.5 Å, with a dipole correction. Its k-mesh is 2×2 shifted for structures and 4×4 shifted for energies, which are extrapolated from a Gaussian smearing of 0.2 eV. Each energy had a search for lower electronic states. rev-vdW-DF2's also tested for a magnet, and the other methods have spin only where it found one. Wavenumbers are with the slab held still, so by the reduced mass the stretch of a bond to one of its atoms is too low, by up to about half where that atom is much the lighter. Reactants and products are each at their lowest found, and apart, from runs that aren't among those timed here. Free molecules and solids were relaxed in rev-vdW-DF2 too, in cells and meshes of their own, and each method has one cutoff for them and the slab. Atoms count as bonded within 1.22 times the sum of their covalent radii plus 0.1 Å, and hollows of different stacking aren't told apart.", "search": "The learned potential PET-MAD began 18 scans and 40 guesses with the bonds half made, and refined the lowest, which it also tried at 24 other places. Another learned potential climbed from 32 copies of the lowest tops. DFT tried 2 of the lowest paths, and a lower one may exist. Moves between sites and conformers are taken to be faster than the step. One calculator jumped between all these structures, which is the likely cause of any warning on its trajectory's energy.", "known_errors": ["Against 15 barriers of small molecules on Ru, Rh, Ir and NiAl, derived from measurements (three are those of functionals that match molecular beams, one of them RPBE), the mean absolute error was 0.41 eV (46% of the mean size) in rev-vdW-DF2, 0.50 (55%) in r²SCAN+rVV10, 0.35 (39%) in optB88-vdW and 0.16 (18%) in RPBE. On average rev-vdW-DF2 put the 7 from the gas 0.56 eV (77%) too low, the 5 splittings on the surface 0.29 eV (31%) too low and the 3 recombinations 0.28 eV (22%) too high. In rev-vdW-DF2, 29 differences between them of over 0.2 eV (0.87 on average) were 58% off, and 86% had the right sign. So rev-vdW-DF2 missed our pass mark (0.2 eV and 25%, with differences under 50% off and 85% right in sign). RPBE met it. Trends between faces are barely tested. No measured case had a halogen, a precursor or a large ligand, or was on Mo or a silicide.", "A random 162 steps were searched again on PET-MAD alone, about three times as hard and from another seed. In rev-vdW-DF2 its top was over 0.1 eV lower (about 14% of a typical barrier) in 24, and that much higher in 11. Only 10 of the lower ones were converged saddles that lead to the products, and those were at most 0.5 eV lower.", "As a test of the program alone, VASP made r²SCAN+rVV10 single points on the same structures for 1099 steps of smaller fragments without spin. Its barriers differed from our DFT code's by a mean 0.004 eV (0.6% of their mean size), and by at most 0.03."], "outcome": "The top is a saddle that was converged on DFT's forces, with a negative curvature along its mode. DFT relaxations from its two sides gave the structures before and after it. Those could stop at 0.05 eV/Å, so either may be a shelf and no true minimum.", "top_above_the_reactants_eV": {"rev-vdW-DF2": 1.27, "r²SCAN+rVV10": 1.19, "optB88-vdW": 1.29, "RPBE": 1.37, "range": "0.18 eV, 14% of their mean size (0.10 eV without RPBE)"}, "top_above_the_free_molecule_eV": {"rev-vdW-DF2": 0.97, "r²SCAN+rVV10": 0.59, "optB88-vdW": 0.99, "RPBE": 1.79, "range": "1.20 eV, 111% of their mean size (0.40 eV without RPBE)", "signs": "agree"}, "reaction_energy_eV": {"rev-vdW-DF2": 0.45, "r²SCAN+rVV10": 0.2, "optB88-vdW": 0.48, "RPBE": 0.58, "range": "0.38 eV, 89% of their mean size (0.28 eV without RPBE)", "signs": "agree"}, "rates": {"about": "By transition-state theory, at kT/h over the highest in free energy of the top and the two sides, with no tunnelling, diffusion or count of equivalent paths. Where two fragments meet, a constant is per site, and is to be multiplied by both coverages. The adsorbate's atoms vibrate harmonically on a rigid slab, with imaginary modes and those under 50 cm⁻¹ raised to that, which understates the entropy of what is loosely bound.", "°C": [200, 300, 400], "forward": {"rev-vdW-DF2_zero_point_change_to_the_top_eV": -0.08, "rev-vdW-DF2_prefactor_over_the_top_at_300_°C_per_s": "2.5e+12", "log10_rate_constant_per_s": {"rev-vdW-DF2": [-0.3, 1.9, 3.5], "r²SCAN+rVV10": [0.5, 2.6, 4.1], "optB88-vdW": [-0.5, 1.8, 3.4], "RPBE": [-1.4, 1.0, 2.8], "range": [1.9, 1.6, 1.3], "range_without_RPBE": [1.0, 0.8, 0.7]}}, "backward": {"rev-vdW-DF2_zero_point_change_to_the_top_eV": 0.02, "rev-vdW-DF2_prefactor_over_the_top_at_300_°C_per_s": "5.6e+12", "log10_rate_constant_per_s": {"rev-vdW-DF2": [3.8, 5.4, 6.5], "r²SCAN+rVV10": [2.1, 4.0, 5.3], "optB88-vdW": [4.0, 5.5, 6.6], "RPBE": [4.2, 5.7, 6.7], "range": [2.1, 1.7, 1.4], "range_without_RPBE": [1.9, 1.5, 1.3]}}, "from_the_gas": {"about": "Of an ideal gas that is trapped at every collision, and then either leaves or takes this step, on 15 sites a nm².", "collisions_per_site_and_s_at_10_Pa": [15000.0, 13000.0, 12000.0], "log10_chance_per_collision": {"rev-vdW-DF2": [-14.4, -12.5, -11.1], "r²SCAN+rVV10": [-10.3, -9.1, -8.2], "optB88-vdW": [-14.6, -12.6, -11.2], "RPBE": [-23.1, -19.7, -17.2], "range": [12.8, 10.6, 9.0], "range_without_RPBE": [4.3, 3.5, 3.0]}}}, "in_rev-vdW-DF2": {"apart": {"HCHO*": "C to 1 Cu; O to 2 Cu", "CH2*": "C to 3 Cu", "O*": "O to 3 Cu"}, "along_the_path": {"before": {"eV_against_the_top_on_the_structures_mesh": -1.33, "parting_C1–O4_Å": 1.33, "bonded": "C to 1 Cu; O to 2 Cu"}, "top": {"eV_against_the_top_on_the_structures_mesh": 0.0, "parting_C1–O4_Å": 2.01, "bonded": "C to 3 Cu; O to 3 Cu"}, "after": {"eV_against_the_top_on_the_structures_mesh": -0.65, "parting_C1–O4_Å": 2.94, "bonded": "C to 3 Cu; O to 3 Cu"}}, "at_the_top": {"bonds_to_the_slab_Å": {"C1–Cu(s)": [2.0, 2.1, 2.27], "O4–Cu(s)": [1.94, 1.95, 2.06]}, "own_bonds_Å": {"C1–H2": 1.11, "C1–H3": 1.1}, "bader_charge_e": -1.01, "bader_charges_e": {"C1": -0.31, "H2": 0.08, "H3": 0.09, "O4": -0.87}, "work_function_eV": {"clean": 5.02, "with_it": 4.84}, "d_band_centre_of_the_bonded_atoms_when_clean_eV": -2.44, "largest_move_of_a_slab_atom_Å": 0.14, "wavenumbers_cm-1": "417i 165 224 324 405 414 473 697 864 1315 2911 3015", "structure_Å": "C1 0.00 0.00 1.52; H2 -0.15 -0.97 2.02; H3 0.14 0.75 2.31; O4 -1.99 -0.01 1.29; Cu(s) 0.40 -1.42 0.02; Cu(s) -0.89 0.91 -0.01; Cu(s) 1.61 0.78 0.13; Cu(s) -2.23 -1.49 0.05; Cu(s) -3.48 0.83 0.13"}}, "notes": ["In RPBE the reactant lies above the free molecule at this structure, so that method's rates here mean little.", "No barrier was sought between the gas and its adsorbed state."], "run_times": ["a search for a fragment's poses with the learned potential PET-MAD (68 atoms): 155 s on 16 vCPUs (AMD EPYC).", "a search for a step's saddles with the learned potential PET-MAD (68 atoms): 503 s on 16 vCPUs (Intel Xeon).", "rev-vdW-DF2 search for a saddle and its ends in our DFT code, with the learned potential PET-MAD choosing the steps (68 atoms): 616 s on 16 vCPUs (Intel Xeon).", "rev-vdW-DF2 relaxation of a slab in our DFT code (64 atoms): 33 s on 16 vCPUs (AMD EPYC).", "rev-vdW-DF2 single point on a slab in our DFT code, with a search for lower electronic states, 3 runs (64 to 68 atoms): 61 to 348 s each on 16 vCPUs (AMD EPYC, Intel Xeon).", "r²SCAN+rVV10 single point on a slab in our DFT code, with a search for lower electronic states, 2 runs (64 to 68 atoms): 156 to 385 s each on 16 vCPUs (AMD EPYC).", "optB88-vdW single point on a slab in our DFT code, with a search for lower electronic states, 2 runs (64 to 68 atoms): 51 to 118 s each on 16 vCPUs (AMD EPYC, Intel Xeon).", "RPBE single point on a slab in our DFT code, with a search for lower electronic states, 2 runs (64 to 68 atoms): 42 to 51 s each on 16 vCPUs (AMD EPYC).", "searches for saddles and their ends with a learned potential, and not DFT (68 atoms): 11 s on one shared H100.", "rev-vdW-DF2 force constants of an adsorbate by finite differences in our DFT code (68 atoms): 253 s on 16 vCPUs (AMD EPYC)."]}